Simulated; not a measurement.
{"formula": "Au3Ge4", "space_group": "C2/m", "property": "optical response and colour of a metal", "method": {"name": "r²SCAN", "program": "dft", "known_error": "In our tests on 21 metals, its reflectance near 633 nm missed the measured one by 4 percentage points in the median, but by 19 to 28 in copper, TiN and AuAl₂, and in an earlier test by 38 in VN."}, "notes": ["The spectrum is that of independent particles, without local fields or spin–orbit coupling. The free electrons' damping isn't calculated, but taken as 0.1 eV. The transitions between bands are smeared by 0.1 eV, and their lifetimes, which would smooth peaks and dips, are left out.", "A reflectance is a flat surface's at normal incidence, and the colour is that of its mirror reflection in daylight. They and ε are means over polarisations. The film is free-standing and has that mean ε, and the sunlight is AM1.5G. The sphere is far smaller than the wavelength, and a value for a range is a mean over photon energy.", "r²SCAN puts the filled d bands of Au too high, so any transitions from them begin too low, in a true metal by some tenths of an eV.", "The lowest plasmon is taken as the first energy at which ε₁ rises through zero with an ε₂ under 2, or under 5 if that zero is sharp. The strongest peak of energy loss can lie far higher. Over 8 eV ε₁ often grazes zero, so the plasmon can be many eV wide, and another zero could have counted. Its energy hasn't been tested against measurement."], "structure": {"cell": {"a": 7.831, "b": 3.956, "c": 9.823, "beta": 112.77}, "sites": [["Au", "2a", 0, 0, 0], ["Au", "4i", 0.0245, 0, 0.3083], ["Ge", "4i", 0.2371, 0, 0.597], ["Ge", "4i", 0.3635, 0, 0.1172]], "relaxed_in": "r²SCAN", "starting_structure": "a calculated one from the Alexandria database"}, "values": {"unscreened_plasma_energy_of_free_electrons_eV": 5.52, "least_unscreened_plasma_energy_over_polarisations_eV": 5.07, "polarisation_of_plasmon_and_onset": "in the direction in which the crystal conducts best", "lowest_plasmon_eV": 13.97, "interband_onset_eV": null, "reflectance_percent": {"450 nm": 68, "550 nm": 70, "633 nm": 71, "650 nm": 71}, "permittivity_at_633_nm": {"ε1": -17, "ε2": 28}, "interband_ε2": {"0.5 eV": 63, "0.75 eV": 56, "1 eV": 58, "1.25 eV": 51, "1.5 eV": 39, "2 eV": 26, "3 eV": 12, "5 eV": 5.9}, "plasmonic_quality_−ε1/ε2_at_633_nm": 0.6, "colour_CIELAB": {"L*": 87, "a*": 0, "b*": 2, "C*": 2}, "sunlight_absorbed_by_an_opaque_piece_percent": 29, "daylight_through_a_10_nm_film_percent": 17, "width_of_hyperbolic_range_eV": 0.0, "absorption_of_a_small_sphere_in_water_um2_per_um3": {"400 to 700 nm": 12, "700 to 1350 nm": 3.0}, "mean_interband_ε2_from_800_to_2500_nm": 53}, "ground_state": {"method": "r²SCAN", "program": "dft", "energy_above_hull_meV_per_atom": 133, "magnetic_order": "none"}, "notes_on_the_results": {"notes": ["The free electrons' plasma energy is 5.52 eV (5.9 along b, 5.6 at 53° from a and 5.1 at 30° from c). The plasmon is given for light polarised in the direction in which the crystal conducts best. With the transitions between bands, the lowest plasmon lies at 13.97 eV, where that polarisation's ε₁ rises through zero and ε₂, with the free electrons' part, is 1.1.", "For light polarised in the direction in which the crystal conducts best, the ε₂ of the transitions between bands is already over 1 at 0.3 eV, the lowest energy that is looked at, so no onset is given. A clear window, in which it stays under 1 just above the plasmon, is looked for only where the plasmon lies under 5 eV.", "At 633 nm, depending on the polarisation, the reflectance runs from 65 to 75%, a contrast of 10 points.", "The absorption of a small sphere of it in water has no strong, clear peak between 0.5 and 5 eV, but rises to 88 μm² per μm³ by 5 eV. The sphere's plasmon needs ε₁ near −3.5 and a small ε₂.", "From 0.85 eV to 1.17 eV, ε₁ is negative for one polarisation and positive for another. But to count as hyperbolic it has to be larger in size than ε₂ in both, and no such range is 0.05 eV wide. Within that stretch it comes nearest at 0.98 eV, where ε is −15 + 62i at 36° from a and 9.2 + 47i at 13° from c."]}, "run_times": {"this_property": ["r²SCAN single point with independent-particle optics (7 atoms, 484 k-points, 99 bands, k·p interpolation between the k-points): 3.0 min on 4 vCPUs (Intel Xeon)."]}}